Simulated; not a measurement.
{"material": "amorphous In₄₆Ga₃₇Sn₁₇ oxide", "nominal_atomic_percent": {"Ga": 14.31, "In": 17.79, "O": 61.32, "Sn": 6.58}, "how_its_cells_were_made": "The learned potential PET-MAD-S 1.6 cooled 6 melts of about 100 atoms (starting temperature 3100 to 3400 K) at 68 to 75 K/ps, with its pressure corrected to DFT's, to 45% of their starting temperature, and then to 300 K in a few ps. VASP, in r²SCAN+rVV10 without spin, then relaxed each glass's atoms and volume at 0 K. Springs kept the hot anions from pairing. So fast a quench leaves more disorder than a real glass has, and the composition may really crystallise or unmix.", "cell": "Number 2 of 6. One cell's values scatter about the glass's.", "atoms_in_the_cell": {"Ga": 14, "In": 18, "O": 60, "Sn": 6}, "structure": {"method": "A learned potential's quench, last relaxed in r²SCAN+rVV10 by our DFT code.", "cubic_cell_side_angstrom": 10.744, "positions_angstrom": {"Ga": [[6.96, 5.06, 4.77], [7.46, 6.87, 7.29], [7.87, 10.1, 2.14], [8.85, 4.02, 8.09], [10.4, 2.6, 5.61], [1.04, 10.58, 9.31], [4.88, 1.16, 5.86], [6.03, 0.32, 0.18], [7.66, 2.15, 5.46], [10.11, 6.43, 9.46], [3.45, 8.81, 0.27], [0.62, 5.06, 4.08], [2.5, 8.66, 3.46], [7.89, 2.53, 10.28]], "In": [[6.19, 2.83, 2.33], [4.02, 6.28, 5.46], [9.45, 10.53, 6.95], [2.77, 5.94, 9.28], [4.09, 3.33, 10.74], [0.44, 8.19, 1.06], [6.71, 9.43, 6.06], [5.57, 4.03, 7.87], [3.28, 5.87, 1.94], [1.36, 0.49, 1.88], [1.6, 0.19, 5.68], [0.78, 7.58, 6.72], [3.61, 0.83, 8.61], [5.97, 6.69, 10.33], [9.37, 7.72, 4.24], [4.02, 8.73, 7.61], [9.66, 2.21, 2.44], [6.51, 7.16, 2.66]], "O": [[3.7, 5.24, 7.37], [7.67, 0.7, 10.14], [4.43, 10.41, 10.29], [9.62, 2.84, 9.37], [5.6, 7.69, 6.62], [2.78, 7.7, 6.34], [0.08, 9.32, 5.83], [0.89, 3.91, 5.57], [8.32, 7.93, 6.05], [1.42, 1.64, 3.86], [4.91, 7.13, 1.32], [2.22, 10.04, 7.94], [4.01, 7.79, 9.47], [10.08, 10.19, 8.97], [9.16, 5.84, 8.0], [0.48, 2.22, 1.08], [9.32, 1.85, 4.37], [0.17, 6.54, 5.04], [4.39, 3.97, 2.07], [10.15, 6.98, 2.36], [3.46, 4.13, 5.09], [5.83, 2.26, 0.27], [3.73, 9.31, 2.09], [0.93, 9.33, 2.78], [6.29, 0.51, 2.13], [4.0, 2.84, 8.64], [1.29, 4.16, 8.33], [4.83, 5.1, 9.77], [4.64, 1.95, 4.02], [7.27, 3.78, 9.05], [7.28, 7.5, 9.03], [2.28, 7.24, 0.65], [6.83, 5.24, 6.61], [10.28, 5.12, 0.03], [7.08, 9.27, 0.59], [4.94, 10.59, 7.29], [0.98, 7.0, 8.7], [7.08, 3.35, 4.1], [2.89, 6.94, 3.71], [7.4, 6.06, 1.05], [7.91, 0.35, 5.7], [8.86, 3.25, 6.47], [2.33, 4.41, 0.04], [6.06, 2.42, 6.5], [7.72, 9.81, 7.91], [8.15, 3.25, 1.31], [10.03, 4.23, 3.09], [1.65, 9.8, 0.17], [9.43, 0.16, 1.85], [1.74, 1.53, 9.54], [0.21, 1.27, 6.75], [1.89, 4.56, 2.85], [9.63, 7.95, 10.42], [3.07, 1.66, 6.43], [5.51, 5.98, 4.08], [7.67, 8.77, 3.38], [5.54, 10.48, 4.72], [3.02, 10.08, 4.48], [8.11, 6.01, 3.68], [3.29, 1.41, 1.89]], "Sn": [[0.73, 3.26, 10.1], [2.52, 3.61, 6.84], [8.31, 9.36, 9.7], [4.45, 0.13, 3.11], [9.1, 5.35, 1.74], [2.97, 2.97, 3.44]]}}, "density": {"method": "The volume that VASP's r²SCAN+rVV10 gave after the learned potential's quench.", "known_error": "It was 4% from the measured density (root mean square) in 45 oxide glasses and dense films.", "g_per_cm3": 6.31}, "thermal_conductivity": {"method": "Calculated by the harmonic theory of Allen and Feldman, in r²SCAN+rVV10 without spin, by our plane-wave PAW DFT code. That relaxed the cell's atoms again at its volume, to 0.003 eV/Å, and found its force constants by perturbation theory, at 500 eV and Γ. They were interpolated to 4×4×4 wavevectors, with the long-ranged forces of the Born charges. A mode's diffusivity sums its couplings to the others by the heat flux, and we gave that sum's delta function a Gaussian's standard deviation of 1.1 meV, which is four spacings of the lower half of the modes. The modes have Bose–Einstein statistics, and the structure is frozen at every temperature. Anharmonicity, the long free paths of sound waves, any electrons' heat and a film's interfaces are left out.", "known_error": "It usually reads low, and it failed its check on films. For about 55 bulk oxide glasses at room temperature, it gave a median 0.8 of the measured value, and 0.65 to 1.1 for eight in ten. About a quarter of those were measured as diffusivities, which we multiplied by our own heat capacities. For 19 oxide and nitride films the median was 0.8 too, but that range was 0.5 to 1.6, and it predicted the changes between one laboratory's films no better than assuming none. In–Zn and In–Ga–Zn oxides read 0.45 to 0.75, and no oxide of Hf or Zr could be checked. Other temperatures are nearly unchecked, and the cold values can be much lower still, as Si₃N₄'s was at 100 K.", "at_300_k_w_per_m_k": 0.789, "along_x_y_and_z_at_300_k_w_per_m_k": [0.795, 0.79, 0.781], "by_temperature_w_per_m_k": {"100 K": 0.452, "150 K": 0.589, "200 K": 0.681, "250 K": 0.744, "300 K": 0.789, "400 K": 0.843, "500 K": 0.872, "600 K": 0.89}}, "dielectric_response": {"method": "Perturbation theory in r²SCAN+rVV10 by our DFT code, on a shifted 2×2×2 mesh, with the ions' part from the harmonic modes at Γ. One soft mode can dominate that part in a cell.", "known_error": "These weren't themselves checked against measurements. In 356 oxide cells both constants were a median 2% above those of a method in VASP, whose static constant erred by about 25% against measured oxides. That one was 1.6 to 1.8 times too high for five of nine films with much La or Zr, and only 0.4 to 0.6 of the four highest measured constants, those of Nb₂O₅, SrTa₂O₆, LaLuO₃ and a bismuth borate.", "electronic_dielectric_constant": 4.19, "static_dielectric_constant": 15.5, "mean_born_charges_e": {"Ga": 2.97, "In": 3.27, "O": -2.08, "Sn": 4.07}}, "run_times": ["r²SCAN+rVV10 relaxation, perturbation theory with a field and Allen–Feldman sums in our DFT code (98 atoms): 556 s on 16 vCPUs (AMD EPYC)."]}